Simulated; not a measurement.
{"formula": "LiInCr4O8", "space_group": "F-43m", "property": "band gap", "method": {"name": "HSE06, without phonons or spin–orbit coupling", "program": "dft", "known_error": "In our tests on 44 magnetic insulators of 3d metals, HSE06 missed the measured gap, mostly an edge of absorption, by 0.7 eV on average, and was usually too wide."}, "notes": ["Whether the gap is direct is judged in the zone of the magnetic cell, which is twice as large as the crystal's primitive cell and folds its bands.", "Excitations within a partly filled d shell can absorb light far below this gap.", "HSE06 with spin–orbit coupling isn't set up here for magnets.", "Spin–orbit coupling, which is left out, may change this gap.", "The remaining notes are on the crystal's structure and ground state.", "r²SCAN+U can choose the wrong magnetic order, or give one to a crystal that really has none."], "caution": "The crystal's structure or ground state is in some doubt; see the notes after the results.", "values": {"band_gap_eV": 4.11, "gap_type": "direct", "least_direct_gap_eV": 4.11, "band_gap_with_spin_orbit_eV": null, "sizes_of_the_largest_moments_within_atomic_spheres_μB": {"Cr": 2.45}}, "structure": {"cell": {"a": 8.432}, "sites": [["Li", "4a", 0, 0, 0], ["In", "4c", 0.25, 0.25, 0.25], ["Cr", "16e", 0.6285, 0.6285, 0.6285], ["O", "16e", 0.3896, 0.3896, 0.3896], ["O", "16e", 0.8623, 0.8623, 0.8623]], "relaxed_in": "r²SCAN+U (U = 1 eV on Cr)", "starting_structure": "a calculated one, made by putting other elements into a structure from the Materials Project or the Crystallography Open Database and relaxing it with the learned potential PET-OMat"}, "ground_state": {"method": "r²SCAN+U", "program": "dft", "energy_above_hull_meV_per_atom": 0, "band_gap_eV": 2.68, "magnetic_order": "antiferromagnetic"}, "notes_on_the_results": {"notes": ["The remaining notes are on the crystal's structure and ground state.", "In its magnetic order, a distortion strains the crystal by up to 0.5% and shifts atoms by up to 0.02 Å, which is averaged out in the structure that is given."]}, "run_times": {"this_property": ["HSE06 single point (28 atoms, 32 k-points, spin-polarised): 47 s on 16 vCPUs (AMD EPYC)."]}}